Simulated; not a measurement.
{"step": "AlH3(N(CH3)3)* → AlH2(N(CH3)3)* + H*", "covered_by": "(MeCp)*, 5 in the cell, or 2.5 a nm²", "abbreviations": {"MeCp": "methylcyclopentadienyl, C6H7"}, "face": "Al₃Sc(111)", "about": "Part of a network of reactions for the thermal atomic layer deposition of Al3Sc on itself. The slab was cut from the crystal at rev-vdW-DF2's lattice (a = 4.094 Å), and is 7.3 Å thick, with its lowest 50% of atoms held and Al and Sc outermost. In rev-vdW-DF2 it had the lowest surface energy of 9 endings of 5 low-index faces that aren't polar, each in its smallest cell, at chemical potentials midway between those of the film's equilibria with its two neighbouring solids. In rev-vdW-DF2's tests of this slab with Cl, CO and an adatom, a finer k-mesh than the energies' moved an energy of adsorption by up to 0.03 eV (2.3%), a wider cell (where the site was the same) by 0.04 eV (2.8%), and more held layers by 0.11 eV (7.6%), where the percentages are of those energies' mean size.", "method": "Plane-wave PAW DFT in our DFT code. rev-vdW-DF2 made the structures and vibrations, from starts that learned potentials proposed, and r²SCAN+rVV10, optB88-vdW and RPBE are single points on those structures. optB88-vdW is close kin to rev-vdW-DF2, so their agreement shows little. RPBE has no dispersion, so it binds large fragments too weakly, to the slab and to each other. A star marks what is adsorbed. Energies are electronic, with no zero-point energy unless they say so. PET-MAD ran with D3 dispersion. The slab is Al84Sc28, with its lowest 56 atoms held, in a cell of 2.03 nm² by 27.5 Å, with a dipole correction. Its k-mesh is 2×2 shifted for structures and 2×2 shifted for energies, which are extrapolated from a Gaussian smearing of 0.2 eV. Each energy had a search for lower electronic states. rev-vdW-DF2's also tested for a magnet, and the other methods have spin only where it found one. In a bond or a structure the slab's atoms are marked (s) and the layer's (l), and z is from the slab's highest atom under the layer alone. Atoms count as bonded within 1.22 times the sum of their covalent radii plus 0.1 Å, and hollows of different stacking aren't told apart. Wavenumbers are with the slab held still, so by the reduced mass the stretch of a bond to one of its atoms is too low, by up to about half where that atom is much the lighter. The layer is held still too, so the stretch of a heavy atom's bond to one of its light atoms can be several times too low. The layer's copies are spectators, and whatever the equation names is added to them. Every structure has that same count, which stay whole on the slab but are arranged anew, and its energy is taken against the layer alone, as its own search arranged it, which needn't be the lowest way. What is added can squeeze the spectators into the rest of a small cell, which can cost more than on a wide face at this coverage. Only a metal atom that is added, bare or in a complex, may bond to spectators, and not if one of its ligands is their like. Any other bond to one counts as another species, and so as another step. Whether such a layer would form, or last at a process's temperature, isn't tested here. Each reactant and product is at its lowest found, in a cell of its own with the whole layer. But AlH3(N(CH3)3)* was sought by landing the free molecule, so a lower form may lie behind a barrier. A path may pass through such a form, and the values still count from the given one.", "the_layer_alone_in_rev-vdW-DF2": {"copies_by_their_bonds": {"C to 1 Sc (×5)": 5}, "it_rebuilds_the_face": "It moves atoms of the slab by up to about 1.3 Å."}, "search": "The learned potential PET-MAD began 18 scans and 40 guesses with the bonds half made, tried tops in 80 further arrangements of the spectators, and refined the lowest. DFT tried 4 of its lowest paths, and a lower one may exist. Moves between sites, of the spectators too, are taken to be faster than the step.", "known_errors": ["Against 15 barriers of small molecules on Ru, Rh, Ir and NiAl, derived from measurements (three are those of functionals that match molecular beams, one of them RPBE), the mean absolute error was 0.41 eV (46% of the mean size) in rev-vdW-DF2, 0.50 (55%) in r²SCAN+rVV10, 0.35 (39%) in optB88-vdW and 0.16 (18%) in RPBE. On average rev-vdW-DF2 put the 7 from the gas 0.56 eV (77%) too low, the 5 splittings on the surface 0.29 eV (31%) too low and the 3 recombinations 0.28 eV (22%) too high. In rev-vdW-DF2, 29 differences between them of over 0.2 eV (0.87 on average) were 58% off, and 86% had the right sign. So rev-vdW-DF2 missed our pass mark (0.2 eV and 25%, with differences under 50% off and 85% right in sign). RPBE met it. Trends between faces are barely tested. No measured case had a halogen, a precursor or a large ligand, or was on Mo or a silicide.", "In all 26 whole reactions that were checked against tabulated enthalpies (of metal halides, carbonyls and RuO₄), all four methods put the way from the gaseous precursor to the film too far uphill, by a mean 1.6 to 1.9 eV a molecule (47% to 57% of the mean size). Their spread doesn't show this error, and how it's shared among the steps is unknown.", "That check is of clean faces. Among spectators only two values were checked, water's binding among O on Ru and CO's barrier to burning among O on Rh (with 0.44 of a layer, against the measured 0.5), and the mean absolute error was 0.18 eV (20% of the mean size) in rev-vdW-DF2, 0.33 (37%) in r²SCAN+rVV10, 0.18 (21%) in optB88-vdW and 0.27 (30%) in RPBE. These are too few for a pass.", "A lower arrangement may exist. A fragment that is no step's reactant has seldom had such a start.", "Of 161 random states and tops on covered faces, a search twice as long from another seed found one lower by over 0.1 eV for 29 (18%), by 1.12 eV at most, and only a higher one for 25. It found one for 1 of the 2 that had none.", "In 14 random cases with no spin in the narrower cells, VASP's r²SCAN+rVV10 gave the saddles' heights over their two ends within 0.008 eV of this program's on average (1.0% of their mean size), and 0.04 eV at worst."], "outcome": "The top is a saddle that was converged on DFT's forces, with a negative curvature along its mode. DFT relaxations from its two sides gave the structures before and after it. Those could stop at 0.05 eV/Å, so either may be a shelf and no true minimum.", "top_above_the_reactants_eV": {"covered": {"rev-vdW-DF2": 0.29, "r²SCAN+rVV10": 0.23, "optB88-vdW": 0.35, "RPBE": 0.47, "range": "0.24 eV, 72% of their mean size (0.12 eV without RPBE)"}}, "top_above_the_free_molecule_eV": {"covered": {"rev-vdW-DF2": -0.58, "r²SCAN+rVV10": -0.7, "optB88-vdW": -0.64, "RPBE": 0.98, "range": "1.68 eV, 232% of their mean size (0.12 eV without RPBE)", "signs": "differ, but only by RPBE's"}}, "entrance": "PET-MAD pressed the molecule through the layer onto the slab and lifted it off in several ways, and DFT relaxed only the highest point of the lowest one or two, with the height of its centre held and springs that keep its bonds from stretching far, which can raise it. A point whose layer then moved by over 0.8 Å is passed over, so the easiest way in may be lower. It lay 5.2 Å from the slab, and at -0.39 eV against the free molecule in rev-vdW-DF2. So no clear barrier over the gas was seen, but the potential may hide one further in. The layer moved by up to 0.5 Å in that relaxation, so a point further in may lie higher.", "rates": {"about": "By transition-state theory, at kT/h over the highest in free energy of the top and the two sides, with no tunnelling, diffusion or count of equivalent paths. Where two fragments meet, a constant is per site, and is to be multiplied by both coverages. The adsorbate's atoms vibrate harmonically on a rigid slab, with imaginary modes and those under 50 cm⁻¹ raised to that, which understates the entropy of what is loosely bound. They leave out the layer's own vibrations and the entropy of its arrangements. The products apart have no energy here, so no rise to them is counted.", "°C": [200, 300, 400], "forward": {"rev-vdW-DF2_zero_point_change_to_the_top_eV": -0.05, "rev-vdW-DF2_prefactor_over_the_top_at_300_°C_per_s": "1.0e+12", "log10_rate_constant_per_s": {"rev-vdW-DF2": [9.4, 9.8, 10.2], "r²SCAN+rVV10": [10.0, 10.4, 10.6], "optB88-vdW": [8.8, 9.3, 9.7], "RPBE": [7.5, 8.3, 8.9], "range": [2.5, 2.1, 1.7], "range_without_RPBE": [1.2, 1.1, 0.9]}}, "from_the_gas": {"about": "Of an ideal gas that is trapped at every collision, and then either leaves or takes this step, on 15 sites a nm². It assumes a free way to where the path begins, which may be a ready hole in the layer, so the real chance may be orders of magnitude lower.", "collisions_per_site_and_s_at_10_Pa": [8600.0, 7800.0, 7200.0], "log10_chance_per_collision_if_the_way_in_is_free": {"rev-vdW-DF2": [-0.1, -0.3, -0.8], "r²SCAN+rVV10": [0.0, 0.0, -0.2], "optB88-vdW": [0.0, -0.1, -0.5], "RPBE": [-15.8, -13.8, -12.4], "range": [15.8, 13.8, 12.2], "range_without_RPBE": [0.1, 0.3, 0.6]}}}, "in_rev-vdW-DF2": {"apart": {"AlH3(N(CH3)3)*": "Al to 1 Sc; H to 1 Sc", "H*": "H to 2 Al and 1 Sc"}, "along_the_path": {"before": {"eV_against_the_top_on_the_structures_mesh": -0.02, "parting_Al1–H17_Å": 1.87, "bonded": "Al to 1 Al and 1 Sc; H to 1 Sc; H to 1 Al and 1 Sc"}, "top": {"eV_against_the_top_on_the_structures_mesh": 0.0, "parting_Al1–H17_Å": 2.29, "bonded": "Al to 1 Al and 1 Sc; H to 1 Sc; H to 1 Al and 1 Sc"}, "after": {"eV_against_the_top_on_the_structures_mesh": -0.35, "parting_Al1–H17_Å": 3.49, "bonded": "Al to 1 Al and 1 Sc; H to 1 Sc; H to 2 Al and 1 Sc"}}, "at_the_top": {"bonds_to_the_slab_Å": {"Al1–Al(s)": [2.76], "Al1–Sc(s)": [2.76], "H15–Sc(s)": [2.02], "H17–Al(s)": [1.81], "H17–Sc(s)": [2.02]}, "own_bonds_Å": {"Al1–N6": 2.19, "C2–N6": 1.49, "N6–C7": 1.48, "N6–C11": 1.48, "Al1–H15": 1.68, "Al1–H16": 1.6}, "bader_charge_e": -0.6, "bader_charges_e": {"Al1": 1.62, "C2": 0.28, "N6": -1.09, "C7": 0.29, "C11": 0.3}, "work_function_eV": {"the_layer_alone": 3.78, "with_it": 3.31}, "wavenumbers_cm-1": "241i 61 77 103 106 146 168 237 242 257 285 298 330 413 431 481 510 578 687 807 977 983 990 1031 1077 1082 1103 1121 1203 1222 1228 1387 1390 1422 1425 1427 1433 1438 1448 1451 1459 1816 2916 2923 2927 3005 3025 3027 3033 3062 3065", "to_the_nearest_spectators_Å": ["H3–H(l) 2.13", "Al1–H(l) 2.37", "H3–H(l) 2.45"], "structure_Å": "Al1 0.00 0.00 1.10; C2 1.94 1.38 2.88; H3 2.32 1.80 1.93; H4 2.37 0.38 3.00; H5 2.25 2.02 3.72; N6 0.46 1.28 2.82; C7 -0.11 2.65 2.74; H8 0.30 3.28 3.55; H9 0.14 3.09 1.77; H10 -1.20 2.60 2.83; C11 -0.01 0.63 4.07; H12 -1.10 0.51 4.04; H13 0.45 -0.37 4.15; H14 0.28 1.24 4.94; H15 1.61 0.00 0.62; H16 -0.61 -1.15 2.04; H17 0.29 1.97 -0.04; Sc(s) 1.26 0.68 -1.26; Al(s) -1.48 -0.34 -1.20; Al(s) -0.90 2.65 -1.23; H(l) 2.24 3.81 1.25; H(l) -2.11 0.96 1.60; H(l) 4.29 3.25 1.94"}}, "notes": ["On the clean face's lowest proposed path DFT found no saddle, as it only falls towards the products, so there is no top to compare.", "AlH3(N(CH3)3)* is bound differently on the clean face (Al to 2 Al and 1 Sc; H to 1 Sc; H to 1 Al), so the two faces' values are of unlike states.", "Some of the clean face's values are from a cell of another width.", "In RPBE the reactant lies above the free molecule at this structure, so barriers and rates from that state mean little there."], "doubts": ["Some of these results are doubtful; see the notes after them."], "notes_on_the_results": {"doubts": ["AlH3(N(CH3)3)*, with the layer, moves an atom of the slab by about 1.48 Å, so it doesn't simply lie on the face as that was cut.", "On PET-MAD 16 of 112 starts of AlH3(N(CH3)3)* broke up, so it may split where it reaches the slab, as most of those starts put it in a ready hole in the layer. Its state is only the lowest that stayed whole.", "In rev-vdW-DF2 2 of 5 starts of AlH3(N(CH3)3)* on the clean face didn't stay as they were. The lowest of those became AlH2(N(CH3)3)* + H*, 0.21 eV below the given state, which may be short-lived.", "On PET-MAD 14 of 112 starts of AlH3(N(CH3)3)* on the clean face broke up, so it may split as it lands. Its state is only the lowest that stayed whole.", "H*, with the layer, moves an atom of the slab by about 1.32 Å, so it doesn't simply lie on the face as that was cut.", "The top, with the layer, moves an atom of the slab by about 1.35 Å, so it doesn't simply lie on the face as that was cut."]}, "run_times": ["a search for a fragment's layers with the learned potential PET-MAD (229 atoms): 9,139 s on 16 vCPUs (AMD EPYC).", "anneals by molecular dynamics, and relaxations with a learned potential, and not DFT (177 atoms): 82 s on one shared H100.", "relaxations with a learned potential, and not DFT (177 atoms): 2 s on one shared H100.", "rev-vdW-DF2 relaxation of a slab in our DFT code, 5 runs (177 atoms): 425 to 696 s each on 16 vCPUs (AMD EPYC, Intel Xeon).", "rev-vdW-DF2 single point on a slab in our DFT code, with a search for lower electronic states, 3 runs (177 to 194 atoms): 67 to 229 s each on 16 vCPUs (AMD EPYC, Intel Xeon).", "a search for a fragment's poses with the learned potential PET-MAD (129 atoms): 1,600 s on 16 vCPUs (AMD EPYC).", "a search for a step's saddles with the learned potential PET-MAD, 2 runs (129 to 194 atoms): 1,965 to 2,009 s each on 16 vCPUs (AMD EPYC, Intel Xeon).", "a search for a fragment's poses among spectators with the learned potential PET-MAD (194 atoms): 6,924 s on 16 vCPUs (Intel Xeon).", "rev-vdW-DF2 search for a saddle and its ends in our DFT code, with the learned potential PET-MAD choosing the steps (194 atoms): 4,175 s on 16 vCPUs (Intel Xeon).", "r²SCAN+rVV10 single point on a slab in our DFT code, with a search for lower electronic states, 2 runs (177 to 194 atoms): 192 to 482 s each on 16 vCPUs (AMD EPYC, Intel Xeon).", "optB88-vdW single point on a slab in our DFT code, with a search for lower electronic states, 2 runs (177 to 194 atoms): 61 to 153 s each on 16 vCPUs (AMD EPYC, Intel Xeon).", "RPBE single point on a slab in our DFT code, with a search for lower electronic states, 2 runs (177 to 194 atoms): 62 to 63 s each on 16 vCPUs (AMD EPYC, Intel Xeon).", "rev-vdW-DF2 force constants of an adsorbate by finite differences in our DFT code, 3 runs (194 atoms): 1,638 to 2,879 s each on 16 vCPUs (AMD EPYC, Intel Xeon)."]}